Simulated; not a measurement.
{"formula": "NiZn", "space_group": "P4/mmm", "property": "phonon-limited electrical resistivity", "method": {"name": "Harmonic phonons and their coupling to the electrons by linear response in r²SCAN, without spin–orbit coupling, and then the Boltzmann equation, whose result our own script scales to the converged plasma energy", "program": "dft", "known_error": "In our tests it gave 0.35 to 1.6 times the measured resistivities of 37 compounds, and typically 0.85 times."}, "notes": ["The mesh of phonons stands for a supercell 13 Å wide. The electrons' smearing of 0.4 eV, with which the phonons were calculated, can hide a weak charge-density wave. For the sums over the Fermi surface, the phonons and their coupling were interpolated onto a much denser mesh.", "The resistivity that is given without an axis is the inverse of the conductivity's mean over directions, the mean free path is a mean too, and the plasma energy a root mean square.", "In our tests on 20 superconductors, λ in r²SCAN was typically 1.5 times the value inferred from experiment."], "caution": "Some of these results are doubtful; see the notes after them.", "structure": {"cell": {"a": 2.692, "c": 3.192}, "sites": [["Ni", "1a", 0, 0, 0], ["Zn", "1d", 0.5, 0.5, 0.5]], "relaxed_in": "r²SCAN", "starting_structure": "a measured one from the Crystallography Open Database"}, "values": {"resistivity_300K_microohm_cm": 3.8, "resistivity_by_axis_300K_microohm_cm": {"a": 5.0, "c": 2.5}, "resistivity_rise_300K_percent_per_K": 0.36, "resistivity_77K_microohm_cm": 0.59, "resistivity_of_8nm_wire_along_best_of_three_axes_300K_microohm_cm": 11, "current_weighted_mean_free_path_300K_nm": 28, "drude_lifetime_300K_fs": 31, "electronic_thermal_conductivity_by_wiedemann_franz_300K_W_per_m_K": 190, "plasma_energy_eV": 6.5, "plasma_energy_by_axis_eV": {"a": 5.5, "c": 8.0}, "root_mean_square_fermi_speed_1e6_m_per_s": 0.83, "states_of_both_spins_at_fermi_level_per_eV_per_atom": 0.27, "electron_phonon_coupling_lambda": 0.13, "transport_electron_phonon_coupling": 0.15, "phonon_energy_below_which_half_of_the_transport_coupling_lies_meV": 17, "phonon_energy_below_which_half_of_the_resistivity_at_77K_lies_meV": 15}, "ground_state": {"method": "r²SCAN", "program": "dft", "energy_above_hull_meV_per_atom": 0, "magnetic_order": "none"}, "notes_on_the_results": {"notes": ["In μΩ cm, the resistivity is 1207 times the transport coupling, λ_tr, over the square of the plasma energy in eV, times 0.96 for how fully 300 K excites the phonons, and times 0.93 for the rest: the current favours the states that scatter least, and the bands change within kT of the Fermi level. The rise with temperature and the value at 77 K are by Ziman's formula, which at 77 K lay 10 to 80% above the full Boltzmann equation in our tests.", "The wire is a square one along c, the best of three directions at right angles, whose walls scatter every electron diffusely. Wires in other directions may differ: in our two tests on cubic metals, they gave up to 7% more in NiAl, and about twice as much in ReO₃.", "The mean free path isn't scaled to the converged plasma energy, and its convergence with the mesh for the Fermi surface wasn't checked. With an eighth of the points on the mesh for the Fermi surface, the resistivity comes out 1% higher, and changes by up to 3% along single directions, and the wire's differs by 4%. The full mesh's density of states is within 3% of the converged one. The phonons' own mesh wasn't refined.", "The remaining notes are on the crystal's structure and ground state.", "Its volume ends 5% smaller than in the measured structure from which it began, which is beyond the usual error."]}, "run_times": {"this_property": ["r²SCAN single point (2 atoms, 360 k-points): 5 s on 4 vCPUs (AMD EPYC).", "r²SCAN relaxation, 2 runs (2 atoms): 11 s (3,718 k-points, 4 steps) and 14 s (9,072 k-points, 2 steps) on 4 vCPUs (AMD EPYC).", "r²SCAN DFPT electron–phonon coupling with its ground state, Boltzmann resistivity and Eliashberg equations (2 atoms, 1,728 k-points, 64-point q-mesh, 32,768-point fine k- and q-mesh): 18 min on 16 vCPUs (AMD EPYC).", "Together these used 4.8 vCPU-hours."]}}